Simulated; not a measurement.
{"material": "ZrO2 with Ti on 6.25% of the cation sites, as a (111) film at +1% biaxial strain", "series": ["Fluorite oxides with 2 Ti on cation sites, in a cell of 32 formula units, as a (111) film at +1% strain: the host changes", "ZrO2 with 2 X on cation sites, in a cell of 32 formula units, as a (111) film at +1% strain: the element X changes", "ZrO2 with 2 Ti on cation sites, in a cell of 32 formula units, as a (111) film: the strain changes"], "method": "Plane-wave PAW DFT in our DFT code, with static nuclei, in a neutral periodic cell of 32 formula units, Zr30Ti2O64. Structures were searched with the learned potential PET-MAD, which also proposed the steps, and relaxed on r²SCAN+rVV10's forces at the k-point (¼, ¼, ¼). Values in r²SCAN, PBEsol and LDA are each relaxed again in that functional, on its own lattice, and HSE06's are single points on the r²SCAN+rVV10 structures. Energies, gaps and charges are taken on four k-points that include Γ, after a search for lower electronic states, which also tries spin in the main method, and in the others if the gap is narrow. A gap is between the last filled and the first empty level there, a defect's included. The smooth cutoff is centred at 570 eV, or 510 eV in HSE06. The film is a bulk cell with no surfaces, whose plane is held at this strain from the same composition's stress-free polar phase (positive is tensile). It can stretch and shear out of that plane. The polar phase's long axis is a, its polar and spacer layers alternate along b, and its polar axis is c. Space groups are those of the pure oxides. The starting state was tested for a plateau by relaxing its atoms further, towards 0.001 eV/Å, and then its cell if they moved, and any fall of over 0.5 meV per formula unit was kept. The reversed states and any minimum on a route weren't tested so. The cations are in one fixed quasi-random arrangement. Coordinations are Hoppe's effective ones, with their weighted bond lengths. The dopants' and vacancies' sites aren't searched again in the reversed state, so it can differ in energy. Uniform reversal is a climbing elastic band on which the rows of anions along c are held in step, as is the ions' net shift along a and b. The atoms are otherwise free. A barrier is its top over the starting state. That top wasn't tested for a second unstable direction, so a lower way may lie beside it. The polarisation is half the charge that a reversal moves along c, by Berry phases. Those phases, and the images' and the reversed state's energies, are at (¼, ¼, ¼). The steepest slope is the field along c at which the band's own path would run downhill throughout. Nothing is relaxed in a field, so it only estimates the intrinsic coercive field. Real films switch by nuclei and moving walls, at lower fields. The free path holds no atoms, and its barrier depends on the cell's size. It was searched with PET-MAD, on which its way between the saddles rests. The other methods have only the saddle that is highest in the main one.", "known_errors": ["The checks against measurements give mean differences, for r²SCAN+rVV10 unless another method is named. Our marks were set beforehand. A value's is in brackets, and changes between compositions or stresses have to be within 50% of their size, with 80% going the right way.", "The polarisation by the tetragonal route, against spontaneous ones inferred from Y-doped HfO2 films: 12% off on 3 values (mark 20%). This met our marks.", "That polarisation, against √3 times the remanent one of (111) HfO2 films with Ce, Y or Zr: 2.1 times as large on 5 values (mark 20%); the changes are 46% off; 2 of 2 go the right way. This missed our marks. A remanent value counts only the part of a film that is polar and switches.", "The steepest slope of a uniform reversal's energy against its polarisation, on the route where it's least, against the coercive fields along c of (111) HfO2 films with Ce, Y or Zr: 7.7 times as large on 5 values (mark 50%). This missed our marks. Films switch by nuclei and moving walls.", "Barriers have no measured values. Other dopants weren't checked, nor the effects of vacancies or strain.", "VASP's r²SCAN+rVV10 differs by 4% on 22 barriers (of 74 meV per formula unit on average).", "In undoped crystals, on 24 barriers (of 106 meV per formula unit on average), the differences from the RPA are 5% for r²SCAN+rVV10, 7% for r²SCAN, 5% for PBEsol, 9% for LDA and 12% for HSE06.", "The free path is searched twice, the second time harder, and the lower sound one is kept. ", "Our DFT code warns that the Berry phases' mesh is coarse, but 2×2×4 k-points changed 15 polarisations by 0.3% at most.", "Another quasi-random arrangement of the dopants changed 48 uniform barriers by 11% on average, and 37 meV per formula unit at most."], "starting_state": {"r²SCAN+rVV10": {"a_b_c_A": [5.298, 5.056, 5.08], "angles_deg": [90.8, 90.6, 90.6], "volume_per_cation_site_A3": 34.01, "by_element": {"Ti": {"coordination": 5.4, "bond_A": 1.986, "bader_charge_e": 2.35}, "Zr": {"coordination": 6.6, "bond_A": 2.146, "bader_charge_e": 2.69}, "O": {"coordination": 3.3, "bond_A": 2.133, "bader_charge_e": -1.33}}, "mean_anion_shifts_from_fluorite_A": {"tetragonal_along_a": 0.374, "polar_along_c": 0.26, "antipolar_along_c": 0.267}, "mean_stress_in_the_plane_GPa": 2.6}, "gap_eV": {"r²SCAN+rVV10": 3.43, "HSE06": 4.7}}, "uniform_reversal": {"by the tetragonal structure": {"motion": "The threefold oxygens go back through their fluorite sites, and the same layers end polar.", "barrier_meV_per_formula_unit": {"r²SCAN+rVV10": 37.7, "r²SCAN": 36.1, "PBEsol": 38.0, "LDA": 37.2, "HSE06": 37.2}, "polarisation_uC_per_cm2": {"r²SCAN+rVV10": 48.9, "r²SCAN": 45.6, "PBEsol": 50.2, "LDA": 53.8}, "steepest_slope_as_a_field_there_and_back_MV_per_cm": {"r²SCAN+rVV10": [7.5, 10.2], "r²SCAN": [6.9, 9.8], "PBEsol": [8.1, 10.9], "LDA": [8.3, 10.4]}, "reversed_state's_energy_meV_per_formula_unit": {"r²SCAN+rVV10": 5.4, "r²SCAN": 6.4, "PBEsol": 4.7, "LDA": 4.4}, "r²SCAN+rVV10": {"tetragonal_minimum": "yes", "polarisation_normal_to_the_film_uC_per_cm2": 28.3, "anions'_mean_travel_against_the_cations_A": 0.53, "effective_charge_of_an_anion_over_that_travel_e": -1.96, "images": {"charge_switched_uC_per_cm2": [0.0, 6.9, 13.7, 20.5, 26.0, 37.4, 48.2, 57.2, 65.6, 73.5, 83.3, 90.8, 97.9], "energy_meV_per_formula_unit": [0.0, 5.0, 15.5, 23.8, 25.9, 20.1, 15.2, 22.1, 33.0, 37.8, 28.6, 12.9, 5.4], "largest_force_left_eV_per_A": 0.03}}, "top": {"r²SCAN+rVV10": {"a_b_c_A": [5.26, 5.084, 5.087], "angles_deg": [90.4, 91.0, 90.7], "volume_per_cation_site_A3": 34.0, "by_element": {"Ti": {"coordination": 4.5, "bond_A": 1.93, "bader_charge_e": 2.34}, "Zr": {"coordination": 6.2, "bond_A": 2.133, "bader_charge_e": 2.69}, "O": {"coordination": 3.0, "bond_A": 2.118, "bader_charge_e": -1.34}}, "mean_anion_shifts_from_fluorite_A": {"tetragonal_along_a": 0.333, "polar_along_c": -0.132, "antipolar_along_c": -0.099}, "mean_stress_in_the_plane_GPa": 1.5}, "gap_eV": {"r²SCAN+rVV10": 3.55, "HSE06": 4.81}}}, "with the layers changing roles": {"motion": "The spacer layers turn polar as the polar ones turn into spacers. Halfway is the Pbcn structure, or the tetragonal one where the antipolar shift vanishes.", "barrier_meV_per_formula_unit": {"r²SCAN+rVV10": 30.4, "r²SCAN": 27.6, "PBEsol": 31.7, "LDA": 32.4, "HSE06": 29.1}, "polarisation_uC_per_cm2": {"r²SCAN+rVV10": 48.0, "r²SCAN": 44.6, "PBEsol": 49.3, "LDA": 53.3}, "steepest_slope_as_a_field_there_and_back_MV_per_cm": {"r²SCAN": [7.9, 8.0], "PBEsol": [8.8, 8.5], "LDA": [9.3, 9.3]}, "reversed_state's_energy_meV_per_formula_unit": {"r²SCAN+rVV10": 0.0, "r²SCAN": 0.0, "PBEsol": 0.0, "LDA": 0.0}, "no_field": "In r²SCAN+rVV10 the band takes another way, or is too irregular for one.", "antipolar_shift_near_halfway_A": {"r²SCAN+rVV10": 0.04, "r²SCAN": 0.03, "PBEsol": 0.03, "LDA": 0.01}, "r²SCAN+rVV10": {"polarisation_normal_to_the_film_uC_per_cm2": 27.7, "anions'_mean_travel_against_the_cations_A": 0.521, "effective_charge_of_an_anion_over_that_travel_e": -1.96, "images": {"charge_switched_uC_per_cm2": [0.0, 5.6, 12.3, 20.9, 27.6, 42.7, 68.0, 65.7, 68.3, 74.6, 83.3, 90.1, 95.9], "energy_meV_per_formula_unit": [0.0, 3.9, 15.0, 27.7, 30.4, 23.7, 30.3, 29.9, 30.4, 28.0, 15.4, 4.2, 0.0], "largest_force_left_eV_per_A": 0.06}}, "top": {"r²SCAN+rVV10": {"a_b_c_A": [5.27, 5.074, 5.077], "angles_deg": [90.7, 91.0, 90.7], "volume_per_cation_site_A3": 33.94, "by_element": {"Ti": {"coordination": 5.0, "bond_A": 1.949, "bader_charge_e": 2.35}, "Zr": {"coordination": 6.2, "bond_A": 2.131, "bader_charge_e": 2.69}, "O": {"coordination": 3.0, "bond_A": 2.116, "bader_charge_e": -1.34}}, "mean_anion_shifts_from_fluorite_A": {"tetragonal_along_a": 0.33, "polar_along_c": 0.104, "antipolar_along_c": 0.1}, "mean_stress_in_the_plane_GPa": 0.9}, "gap_eV": {"r²SCAN+rVV10": 3.65, "HSE06": 4.94}}}, "across the cation planes": {"motion": "The threefold oxygens go on through a plane of cations, by the Pbcm structure. That moves charge the opposite way to the other two routes.", "barrier_meV_per_formula_unit": {"r²SCAN+rVV10": 132.7, "r²SCAN": 147.6, "PBEsol": 134.8, "LDA": 132.1, "HSE06": 167.2}, "polarisation_uC_per_cm2": {"r²SCAN+rVV10": 71.1, "r²SCAN": 73.7, "PBEsol": 70.4, "LDA": 68.7}, "steepest_slope_as_a_field_there_and_back_MV_per_cm": {"r²SCAN+rVV10": [12.8, 13.5], "r²SCAN": [13.4, 14.1], "PBEsol": [13.2, 14.1], "LDA": [14.1, 14.8]}, "reversed_state's_energy_meV_per_formula_unit": {"r²SCAN+rVV10": 2.5, "r²SCAN": 3.2, "PBEsol": 2.2, "LDA": 1.9}, "r²SCAN+rVV10": {"polarisation_normal_to_the_film_uC_per_cm2": 41.0, "anions'_mean_travel_against_the_cations_A": 0.744, "effective_charge_of_an_anion_over_that_travel_e": -2.03, "images": {"charge_switched_uC_per_cm2": [0.0, 8.9, 20.0, 34.0, 51.7, 72.1, 91.2, 108.1, 122.1, 133.3, 142.2], "energy_meV_per_formula_unit": [0.0, 7.6, 32.4, 70.0, 111.6, 132.3, 114.5, 74.8, 35.1, 10.1, 2.5], "largest_force_left_eV_per_A": 0.03}}, "top": {"r²SCAN+rVV10": {"a_b_c_A": [5.312, 5.003, 5.032], "angles_deg": [92.0, 91.0, 91.0], "volume_per_cation_site_A3": 33.4, "by_element": {"Ti": {"coordination": 5.4, "bond_A": 1.983, "bader_charge_e": 2.33}, "Zr": {"coordination": 6.1, "bond_A": 2.134, "bader_charge_e": 2.68}, "O": {"coordination": 3.0, "bond_A": 2.108, "bader_charge_e": -1.33}}, "mean_anion_shifts_from_fluorite_A": {"tetragonal_along_a": 0.36, "polar_along_c": 0.631, "antipolar_along_c": 0.631}, "mean_stress_in_the_plane_GPa": 5.2}, "gap_eV": {"r²SCAN+rVV10": 3.49, "HSE06": 4.69}}}}, "easiest_uniform_route": {"r²SCAN+rVV10": "with the layers changing roles", "r²SCAN": "with the layers changing roles", "PBEsol": "with the layers changing roles", "LDA": "with the layers changing roles", "HSE06": "with the layers changing roles"}, "lowest_free_path_found": {"search": "PET-MAD relaxed 14 paths, towards 3 reversed states. The one that was kept, by its r²SCAN+rVV10 top, began as the route with the layers changing roles, taken as a moving front. It has 2 high summits in PET-MAD, of which r²SCAN+rVV10 refined 2.", "barrier_meV_per_formula_unit": {"r²SCAN+rVV10": 24.4, "r²SCAN": 22.0, "PBEsol": 25.8, "LDA": 26.4, "HSE06": 21.6}, "r²SCAN+rVV10": {"barrier_eV_per_cell": 0.78, "barrier_over_the_lowest_uniform_one": 0.8, "rows_of_oxygen_at_the_top": {"under a fifth of the way": 8, "on their way": 8, "over four fifths of the way": 0}}, "top": {"r²SCAN+rVV10": {"a_b_c_A": [5.275, 5.068, 5.081], "angles_deg": [90.7, 90.9, 90.7], "volume_per_cation_site_A3": 33.95, "by_element": {"Ti": {"coordination": 4.9, "bond_A": 1.937, "bader_charge_e": 2.35}, "Zr": {"coordination": 6.2, "bond_A": 2.132, "bader_charge_e": 2.69}, "O": {"coordination": 3.1, "bond_A": 2.116, "bader_charge_e": -1.34}}, "mean_anion_shifts_from_fluorite_A": {"tetragonal_along_a": 0.336, "polar_along_c": 0.115, "antipolar_along_c": 0.116}, "mean_stress_in_the_plane_GPa": 0.6}, "gap_eV": {"r²SCAN+rVV10": 3.71, "HSE06": 4.99}}}, "changes": {"from": "ZrO2 with Ti on 6.25% of the cation sites, as a (111) film at 0% biaxial strain", "the barrier to uniform reversal by the tetragonal structure, in meV per formula unit": {"r²SCAN+rVV10": 0.7, "r²SCAN": 0.4, "PBEsol": 0.6, "LDA": -0.3, "HSE06": 2.8, "methods_agree_on_the_sign": "too close to tell"}, "the barrier to uniform reversal with the layers changing roles, in meV per formula unit": {"r²SCAN+rVV10": -7.2, "r²SCAN": -6.3, "PBEsol": -6.8, "LDA": -5.9, "HSE06": -5.5, "methods_agree_on_the_sign": "yes", "note": "The other case's record lists a doubt on this."}, "the barrier to uniform reversal across the cation planes, in meV per formula unit": {"r²SCAN+rVV10": 11.7, "r²SCAN": 12.7, "PBEsol": 10.2, "LDA": 10.1, "HSE06": 13.8, "methods_agree_on_the_sign": "yes"}, "the barrier on the lowest free path found, in meV per formula unit": {"r²SCAN+rVV10": -5.8, "r²SCAN": -5.2, "PBEsol": -5.8, "LDA": -5.9, "HSE06": -3.8, "methods_agree_on_the_sign": "yes"}, "the polarisation that reverses by the tetragonal structure, in μC/cm²": {"r²SCAN+rVV10": -3.9, "r²SCAN": -3.7, "PBEsol": -3.7, "LDA": -3.1, "methods_agree_on_the_sign": "yes"}, "the polarisation that reverses across the cation planes, in μC/cm²": {"r²SCAN+rVV10": 2.8, "r²SCAN": 2.6, "PBEsol": 2.6, "LDA": 2.1, "methods_agree_on_the_sign": "yes"}}, "r²SCAN+rVV10_structure_at_the_top_with_the_layers_changing_roles": {"cell_A": [[10.541, -0.034, -0.083], [-0.093, 10.148, -0.083], [-0.093, -0.034, 10.154]], "fractional_positions": {"Ti": "0.0175 0.0003 0.0104; 0.2320 0.4961 0.2624", "Zr": "0.0073 0.0068 0.5119; 0.9936 0.2402 0.2539; 0.9911 0.2513 0.7671; 0.0110 0.5059 0.0120; 0.0043 0.5041 0.5123; 0.9951 0.7490 0.2636; 0.9938 0.7552 0.7667; 0.2399 0.0018 0.2596; 0.2421 0.9992 0.7602; 0.2555 0.2530 0.0150; 0.2588 0.2424 0.5075; 0.2401 0.5011 0.7580; 0.2598 0.7468 0.0118; 0.2572 0.7361 0.5011; 0.5013 0.0070 0.0130; 0.5062 0.0037 0.5093; 0.5027 0.2509 0.2653; 0.4893 0.2523 0.7615; 0.5056 0.5104 0.0101; 0.5076 0.5012 0.5090; 0.5004 0.7496 0.2623; 0.4894 0.7492 0.7572; 0.7456 0.9972 0.2574; 0.7407 0.0066 0.7598; 0.7488 0.2498 0.0052; 0.7610 0.2440 0.5070; 0.7476 0.4991 0.2573; 0.7446 0.5052 0.7611; 0.7517 0.7524 0.0093; 0.7578 0.7453 0.5098", "O": "0.1503 0.1333 0.1387; 0.1060 0.1316 0.3872; 0.1492 0.1342 0.6395; 0.0916 0.1259 0.8939; 0.0892 0.3851 0.1543; 0.1705 0.3900 0.4003; 0.0857 0.3886 0.6545; 0.1551 0.3823 0.9007; 0.1588 0.6269 0.1437; 0.1017 0.6284 0.3877; 0.1478 0.6345 0.6381; 0.1037 0.6341 0.8902; 0.0854 0.8871 0.1461; 0.1586 0.8806 0.3986; 0.0834 0.8927 0.6577; 0.1600 0.8866 0.9060; 0.4004 0.1357 0.1347; 0.3558 0.1076 0.3880; 0.3977 0.1170 0.6374; 0.3446 0.1223 0.8891; 0.3336 0.3856 0.1621; 0.4200 0.3467 0.4160; 0.3353 0.3621 0.6553; 0.4062 0.3663 0.9071; 0.4088 0.6396 0.1250; 0.3481 0.6005 0.3753; 0.3963 0.6168 0.6308; 0.3514 0.6195 0.8838; 0.3428 0.8780 0.1503; 0.4116 0.8505 0.4098; 0.3318 0.8583 0.6535; 0.4090 0.8666 0.9012; 0.6524 0.1298 0.1362; 0.6073 0.1269 0.3846; 0.6473 0.1351 0.6345; 0.5943 0.1355 0.8877; 0.5884 0.3878 0.1527; 0.6640 0.3831 0.4023; 0.5860 0.3924 0.6590; 0.6572 0.3930 0.9051; 0.6545 0.6291 0.1353; 0.6040 0.6270 0.3847; 0.6481 0.6341 0.6363; 0.6010 0.6376 0.8859; 0.5902 0.8868 0.1519; 0.6595 0.8831 0.4031; 0.5841 0.8908 0.6569; 0.6616 0.8953 0.9078; 0.9071 0.0988 0.1275; 0.8571 0.1162 0.3827; 0.8987 0.1214 0.6345; 0.8422 0.1382 0.8757; 0.8383 0.3493 0.1590; 0.9173 0.3585 0.4039; 0.8371 0.3669 0.6523; 0.9043 0.3780 0.9018; 0.9036 0.6090 0.1406; 0.8536 0.6166 0.3878; 0.8995 0.6225 0.6377; 0.8526 0.6349 0.8845; 0.8348 0.8475 0.1654; 0.9114 0.8625 0.4073; 0.8354 0.8643 0.6586; 0.9148 0.8849 0.9114"}}, "run_times": ["tighter r²SCAN+rVV10 relaxations of the phases in our DFT code, 6 runs (96 atoms): 41 to 166 s each on 8 vCPUs (AMD EPYC, Intel Xeon).", "one route's r²SCAN+rVV10 relaxations and elastic bands in our DFT code, with starts and steps from PET-MAD, 3 runs (96 atoms): 759 to 2,110 s each on 8 vCPUs (Intel Xeon).", "a search for paths with PET-MAD, and its r²SCAN+rVV10 saddles in our DFT code, 2 runs (96 atoms): 868 to 1,538 s each on 16 vCPUs (AMD EPYC, Intel Xeon).", "r²SCAN+rVV10 single points in our DFT code, with a search for lower electronic states and Bader charges (96 atoms): 2,081 s on 8 vCPUs (Intel Xeon).", "the phases, bands and saddle relaxed again in r²SCAN, in our DFT code, with steps from PET-MAD (96 atoms): 2,046 s on 8 vCPUs (AMD EPYC).", "tighter r²SCAN relaxations of the phases in our DFT code (96 atoms): 378 s on 8 vCPUs (Intel Xeon).", "r²SCAN single points in our DFT code, with a search for lower electronic states (96 atoms): 1,347 s on 8 vCPUs (Intel Xeon).", "the phases, bands and saddle relaxed again in PBEsol, in our DFT code, with steps from PET-MAD (96 atoms): 4,225 s on 8 vCPUs (Intel Xeon).", "tighter PBEsol relaxations of the phases in our DFT code (96 atoms): 312 s on 8 vCPUs (Intel Xeon).", "PBEsol single points in our DFT code, with a search for lower electronic states (96 atoms): 252 s on 8 vCPUs (Intel Xeon).", "the phases, bands and saddle relaxed again in LDA, in our DFT code, with steps from PET-MAD (96 atoms): 4,519 s on 8 vCPUs (Intel Xeon).", "tighter LDA relaxations of the phases in our DFT code (96 atoms): 283 s on 8 vCPUs (AMD EPYC).", "LDA single points in our DFT code, with a search for lower electronic states (96 atoms): 174 s on 8 vCPUs (Intel Xeon).", "HSE06 single points in our DFT code, with a search for lower electronic states (96 atoms): 4,985 s on 16 vCPUs (Intel Xeon).", "r²SCAN+rVV10 single points in our DFT code, with a search for lower electronic states and Berry phases (96 atoms): 3,961 s on 8 vCPUs (Intel Xeon).", "r²SCAN single points in our DFT code, with a search for lower electronic states and Berry phases (96 atoms): 2,664 s on 8 vCPUs (Intel Xeon).", "PBEsol single points in our DFT code, with a search for lower electronic states and Berry phases (96 atoms): 340 s on 8 vCPUs (AMD EPYC).", "LDA single points in our DFT code, with a search for lower electronic states and Berry phases (96 atoms): 576 s on 8 vCPUs (Intel Xeon)."]}